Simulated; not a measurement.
{"formula": "SrSe", "space_group": "Fm-3m", "property": "point defect", "of": {"defect": "Li on Sr's site"}, "method": {"name": "DD-RSH-CAM supercell at one k-point, with the atoms held where r²SCAN+rVV10 left them after a search in PBEsol, and corrected for its size", "program": "VASP 6.6.1, with our DFT code for the band gap and the permittivities, and pydefect 0.10.1 for the correction", "known_error": "Four deep acceptors' levels were 0.4 to 1.2 eV deeper than measured."}, "notes": ["Charges from +1 to −1 were calculated, in a supercell of 54 atoms whose images lie 13.2 Å apart. There, at one mean-value k-point, away from Γ, VASP relaxed nine defect structures with PBEsol, and then, with r²SCAN+rVV10, the best at each charge that the defect held. A relaxation stops, often at its first step in the second functional, once it is predicted to gain under 4 meV more in the first or 8 meV in the second, and that gain is counted. One that runs out of steps may have up to 50 meV left. The size correction (after Kumagai and Oba) uses a static permittivity of 10.2.", "This Li has no valence electron left to give once the defect's charge is −1, so at +1 the further holes are on the host's atoms. Only the nearest neighbours are listed, so longer bonds may be left out.", "The remaining notes are on the crystal's structure and ground state.", "The gap in r²SCAN+rVV10 is typically 20 to 30% too narrow, by our tests."], "caution": "Some of these results are doubtful; see the notes after them.", "structure": {"cell": {"a": 6.243}, "sites": [["Sr", "4a", 0, 0, 0], ["Se", "4b", 0.5, 0.5, 0.5]], "relaxed_in": "r²SCAN+rVV10", "starting_structure": "a measured one from the Crystallography Open Database"}, "values": {"host_band_gap_eV": 3.73, "stable_charges": [1, -1], "further_charges_may_be_stable": true, "transition_levels": [{"charges": "+1/-1", "above_valence_band_eV": 0.63, "below_conduction_band_eV": 3.1}]}, "ground_state": {"method": "r²SCAN+rVV10", "program": "our DFT code", "energy_above_hull_meV_per_atom": 0, "magnetic_order": "none"}, "notes_on_the_results": {"notes": ["VASP then ran DD-RSH-CAM on three of the defect's structures and on the perfect cell, with the atoms held. Those are the states that were stable in r²SCAN or might become so, and the hybrid hasn't tested any other charge. The valence-band top is the perfect cell's highest level, moved by r²SCAN's step from its k-point to the true top, and the gap of 3.7 eV is DD-RSH-CAM's by our DFT code. DD-RSH-CAM's share of exact exchange falls from 100% at short range to 21% at long range, which is the inverse of the crystal's electronic permittivity, and is half way between at 0.4 Å.", "As the Fermi level rises through the gap, the defect's charge goes from +1 to −1. (+1/−1) lies 0.63 eV above the valence-band top and 3.10 eV below the conduction-band bottom. It takes more than one electron at once (negative U), and there the charge 0 lies 0.16 eV higher.", "Counting from the valence-band top, the study from r²SCAN+rVV10's energies, in HSE06's gap of 3.1 eV, has (0/−1) at 0.50 eV. That puts (0/−1) 2.57 eV below HSE06's conduction-band bottom. That study's energy at a charge of 0 isn't plain r²SCAN's, whose self-interaction tends to spread a carrier. The trapped hole's energy is taken from its orbital, as calculated in the same structure without that carrier.", "At a charge of −1, it has 6 Se at 3.07 to 3.16 Å, where Sr had 6 Se at 3.12 Å. At a charge of +1, it has 6 Se at 2.70 to 3.28 Å, where Sr had 6 Se at 3.12 Å, and lies 0.6 Å off the site, and 2 Se atoms have moved 1.0 Å towards the defect's site, and two Se have formed a bond of 2.43 Å.", "With self-interaction taken out, the study in r²SCAN traps a hole 0.50 eV from the valence-band top, at a charge of 0. Methods can differ by half an eV or more on such a carrier, even on one structure.", "No starting structure put a second hole into the first one's distortion, so a state with two may lie lower than any here, which would deepen its level or add one."]}, "run_times": {"this_property": ["Our DFT code, r²SCAN DFPT permittivity and Born charges with their ground state (2 atoms, 5×5×5 k-mesh, further k-points of its own for the field's response): 9 s on 4 vCPUs (AMD EPYC).", "Our DFT code, RPA@r²SCAN dielectric matrix at one q-point with its ground state (2 atoms, 2×2×2 k-mesh, 546 empty bands, 150 eV screening cutoff): 4 s on 4 vCPUs (AMD EPYC).", "Our DFT code, DD-RSH-CAM single point (2 atoms, 5×5×5 k-mesh): 6 s on 16 vCPUs (AMD EPYC).", "Our DFT code, DD-RSH-CAM's screened stand-in single point with band energies (2 atoms, 5×5×5 k-mesh, bands at 1 k-point): 5 s on 16 vCPUs (AMD EPYC).", "Our DFT code, r²SCAN single point, 2 runs (2 atoms): 4 s (5×5×5 k-mesh) and 5 s (9×9×9 k-mesh) on 4 vCPUs (AMD EPYC).", "Our DFT code, r²SCAN single point with band energies, 2 runs (2 atoms, 5×5×5 k-mesh): 3 s (bands at 6 k-points) and 5 s (bands at 46 k-points) on 4 vCPUs (AMD EPYC).", "Our DFT code, HSE06 single point with band energies (2 atoms, 5×5×5 k-mesh, bands at 1 k-point): 9 s on 16 vCPUs (Intel Xeon).", "Our DFT code, r²SCAN single point with band energies (2 atoms, 7×7×7 k-mesh, bands at 4 k-points): 6 s on 4 vCPUs (Intel Xeon).", "Our DFT code, r²SCAN DFPT Γ-point phonons, permittivity and Born charges with their ground state (2 atoms, 5×5×5 k-mesh, further k-points of its own for the field's response): 25 s on 4 vCPUs (Intel Xeon).", "pydefect, finite-size charge corrections, 13 runs: 2 to 3 s each on 4 vCPUs (AMD EPYC), summing to 32 s.", "Its runs, timed or not, include those on the perfect crystal, and the semilocal search for the defect's structures."]}}